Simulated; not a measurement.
{"series": "The Ca vacancy on CaSi (CrB type)", "what_changes": "the face", "about": "These values are gathered from the members' own records, and the series may have further members that aren't given here. A pair of members is compared in the methods that have both. The methods disagree on it if two put it in opposite orders, each by more than any stated margin, and it's otherwise too close to tell if one is within that margin. Signs are counted likewise. A percentage is null where the mean size is within the margin. Agreement between methods doesn't show that they're right.", "quantities": [{"quantity": "its migration barrier in the easiest direction, in eV", "methods_and_checks": ["Plane-wave DFT, on the structures of each member's meta-GGA, which began from a learned potential's search. PBEsol and RPBE are single points. A migration barrier is the highest saddle of the lowest route found on which the defect advances without end, over the lowest form that has the same atoms, which needn't lie on that route. The faces are bare and relaxed, and are ideal cuts unless a note says otherwise. A plane's energy here is the mean of an ideal cut's two sides, so a single face of another plane can be lower. This method missed its lab check. The main method differed from 11 measured barriers of a metal's own adatom, on faces of Al, Cu, Ir, Rh and W, by 22% on average (9 too high), and gave no value for 1 more. Our limit for passing is 20%. Vacancies, formation energies and compounds' faces are unchecked."], "members": [{"member": "(001)", "note": "Its cell has 96 sites. In r²SCAN the Ca vacancy on (001) rests at 0 K as Si vacancy, Ca vacancy and Si adatom, which is 0.80 eV lower, and its barrier counts from there. From the route's own lowest form its barrier is 0.85 eV in r²SCAN. In r²SCAN the Si vacancy on (001) forms for under 0.15 eV, so in equilibrium this face wouldn't stay as it was cut.", "r²SCAN": 1.65, "PBEsol": 1.7, "RPBE": 1.48}, {"member": "(010)", "note": "Its cell has 64 sites.", "r²SCAN": 1.36, "PBEsol": 1.34, "RPBE": 1.21}, {"member": "(110)"}]}, {"quantity": "its activation energy in the easiest direction, with its effective formation from the bulk at the exact composition, in eV", "methods_and_checks": ["Plane-wave DFT, on the structures of each member's meta-GGA, which began from a learned potential's search. PBEsol and RPBE are single points. A migration barrier is the highest saddle of the lowest route found on which the defect advances without end, over the lowest form that has the same atoms, which needn't lie on that route. The faces are bare and relaxed, and are ideal cuts unless a note says otherwise. A plane's energy here is the mean of an ideal cut's two sides, so a single face of another plane can be lower. This method missed its lab check. The main method differed from 11 measured barriers of a metal's own adatom, on faces of Al, Cu, Ir, Rh and W, by 22% on average (9 too high), and gave no value for 1 more. Our limit for passing is 20%. Vacancies, formation energies and compounds' faces are unchecked."], "members": [{"member": "(001)", "note": "Its cell has 96 sites. In r²SCAN the Ca vacancy on (001) rests at 0 K as Si vacancy, Ca vacancy and Si adatom, which is 0.80 eV lower, and its barrier counts from there. From the route's own lowest form its barrier is 0.85 eV in r²SCAN. In r²SCAN the Si vacancy on (001) forms for under 0.15 eV, so in equilibrium this face wouldn't stay as it was cut. Among the single defects, which set the chemical potentials: The search found other magnetic states, lower by up to 0.09 eV in r²SCAN. Their energies are used, but their structures weren't relaxed again. r²SCAN tends to overstate metals' magnetism.", "r²SCAN": 2.76, "PBEsol": 2.54, "RPBE": 2.37}, {"member": "(010)", "note": "Its cell has 64 sites. Among the single defects, which set the chemical potentials: The search found other magnetic states, lower by up to 0.09 eV in r²SCAN. Their energies are used, but their structures weren't relaxed again. r²SCAN tends to overstate metals' magnetism.", "r²SCAN": 2.22, "PBEsol": 2.31, "RPBE": 1.93}], "agreement": {"margin": 0.05, "all methods": {"on_each_member's_sign": {"agree": 2, "disagree": 0}, "on_each_pair's_order": {"agree": 1, "disagree": 0}}, "PBEsol against r²SCAN": {"on_each_member's_sign": {"agree": 2, "disagree": 0}, "on_each_pair's_order": {"agree": 1, "disagree": 0}, "mean_difference": -0.065, "mean_absolute_difference_as_percent_of_the_mean_size": 6.2, "mean_absolute_difference_in_changes_between_members_as_percent_of_their_mean_size": 57.4}, "RPBE against r²SCAN": {"on_each_member's_sign": {"agree": 2, "disagree": 0}, "on_each_pair's_order": {"agree": 1, "disagree": 0}, "mean_difference": -0.34, "mean_absolute_difference_as_percent_of_the_mean_size": 13.7, "mean_absolute_difference_in_changes_between_members_as_percent_of_their_mean_size": 18.5}}}]}